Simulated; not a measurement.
{"formula": "ReSi", "space_group": "P2_13", "property": "electric field gradients and quadrupole couplings", "method": {"name": "r²SCAN", "program": "dft", "known_error": "In our tests on 74 crystals, 83 quadrupole couplings of various elements lay typically 10% from the measured ones, and within 25% four times in five, though small ones can be far off."}, "notes": ["The gradients are for atoms at rest. Vzz is the tensor's principal value of largest size. A coupling is the size of eQVzz/h, for the isotope's tabulated quadrupole moment Q (Stone, IAEA, INDC(NDS)-0833, 2021). The gradients are calculated with harder PAW data than usual, which can change the gradients at elements other than Re by about a tenth.", "Spin–orbit coupling is left out, which can move the gradients at and beside Re. In our tests it moved some heavy elements' by next to nothing, and Bi's in Bi₂Se₃ by over half."], "caution": "Some of these results are doubtful; see the notes after them.", "structure": {"cell": {"a": 4.768}, "sites": [["Re", "4a", 0.1157, 0.1157, 0.1157], ["Si", "4a", 0.4055, 0.4055, 0.4055]], "relaxed_in": "r²SCAN", "starting_structure": "a measured one from the Crystallography Open Database"}, "values": {"sites": {"Re": {"Vzz_1e21_V_per_m2": -4.71, "asymmetry": 0.0, "Vzz_axis": "along ⟨111⟩ (towards a neighbouring Si)", "isotope": "187Re", "quadrupole_coupling_size_MHz": 221, "highest_NQR_line_MHz": 66.3}, "Si": {"Vzz_1e21_V_per_m2": -3.43, "asymmetry": 0.0}}}, "ground_state": {"method": "r²SCAN", "program": "dft", "energy_above_hull_meV_per_atom": 52, "magnetic_order": "none"}, "notes_on_the_results": {"notes": ["Among the atoms of Re, Vzz lies along 4 different directions.", "By Löwdin's projections, Re's d orbitals hold 6.26 electrons, and dxy + dx²−y² − (dxz + dyz)/2 − dz² is −0.07, with z along the axis of Vzz. These counts move charge from anions to cations, so they compare only between sites with like neighbours, and to about 0.03 electron. A positive imbalance makes Vzz more positive, but uneven p orbitals, which aren't counted, often outweigh it.", "At Si, a coarser mesh of k-points may change the gradient by up to a quarter, or by 0.04 × 10²¹ V/m² where it is small."]}, "run_times": {"this_property": ["r²SCAN single point with electric field gradients (8 atoms, 3,456 k-points, 800 eV cutoff): 27 s on 16 vCPUs (AMD EPYC).", "r²SCAN single point with electric field gradients (8 atoms, 2,000 k-points, 800 eV cutoff): 47 s on 4 vCPUs (AMD EPYC).", "r²SCAN single point (8 atoms, 864 k-points): 16 s on 4 vCPUs (AMD EPYC).", "Together these used 11 vCPU-minutes."]}}